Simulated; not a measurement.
{"material": "amorphous Si₅₈Mg₄₂ oxynitride with 41% N", "family": "silicate glasses and oxynitrides", "design": {"base": "Si", "second": "Mg", "second_percent": 42, "third": null, "third_percent": 0, "fourth": null, "fourth_percent": 0, "nitrogen": 41}, "nominal_atomic_percent": {"Mg": 18.17, "N": 23.26, "O": 33.47, "Si": 25.1}, "method": "One cell of this glass, which learned potentials quenched from the melt and DFT then relaxed. One cell's values scatter about the glass's. Springs kept the hot anions from pairing. So fast a quench leaves more disorder than a real glass has, and the composition may really crystallise or unmix. VASP then calculated the cells in r²SCAN+rVV10 at one k-point, without spin. A cell counts as relaxed if no force is over 0.15 eV/Å. A learned potential proposes how the ions follow a strain or a field, and directions in which it slides are pinned. That can leave one cell's modulus a fifth too high. The moduli are Voigt's averages, an upper bound. Neighbours are counted within 1.32 times the cation's usual distance to its three nearest anions, and their means are over the cations. The mean bond length averages each kind of bond's median. The formation energy is from the elements' crystals and molecules, whose runs had their own cutoff and k-meshes, with no correction. The electrons' responses are plain r²SCAN's. The spectrum is of independent electrons on a finer mesh, with the empty bands raised by HSE06's shift. Tauc's line is fitted where α is 30,000 to 200,000 per cm, and no gap is given where it ends well below the cells' lowest transitions. The index is at 633 nm, from ε∞ in a finite field, with that spectrum's dispersion.", "check_against_measurements": {"summary": "Against measurements on dense films and bulk glasses of oxides and oxynitrides, this method's mean error, and its root-mean-square error in a change, were: density 1% low and 5% (45 cases); Young's modulus 18% low and 21% (29 cases); index 1% high and 3% (34 cases); dielectric constant κ 3% low and 37% (76 cases); Tauc gap 13% low and 23% (31 cases, and 1 with no value). Over amorphous materials of all sorts, they were 1% high and 2% for 50 bond lengths, and 1% high and 13% for 53 coordination numbers. No formation energy or thermal conductivity was compared.", "properties": {"density": {"bar": "met", "least_change_taken_as_resolved": "12%"}, "Young's modulus": {"bar": "missed, with an error in a change of 21% (23% among films), against a bar of 11% and 64% for predicting no change", "least_change_taken_as_resolved": "26%"}, "refractive index": {"bar": "missed, with an error in a change of 4.1% among films, against a bar of 3.5% and 19% for predicting no change", "least_change_taken_as_resolved": "7%"}, "dielectric constant κ": {"bar": "missed, with an error in a change of 37% (45% among films), against a bar of 15% and 90% for predicting no change", "least_change_taken_as_resolved": "45%"}, "Tauc gap": {"bar": "missed, with an error in a change of 23%, against a bar of 9% and 39% for predicting no change", "least_change_taken_as_resolved": "26%"}, "mean bond length": {"bar": "missed, with an error in a change of 2.7% among films, against a bar of 2% and 22% for predicting no change", "least_change_taken_as_resolved": "4%"}, "mean coordination number": {"bar": "missed, with an error in a change of 13% (15% among films), against a bar of 10% and 69% for predicting no change", "least_change_taken_as_resolved": "17%"}}}, "atoms_in_the_cell": {"Mg": 18, "N": 24, "O": 34, "Si": 26}, "density_g_per_cm3": 2.872, "youngs_modulus_gpa": 144.041, "mean_coordination": 4.341, "mean_bond_length_angstrom": 1.872, "formation_energy_ev_per_atom": -2.159, "bulk_modulus_gpa": 98.524, "shear_modulus_gpa": 57.326, "failures": [], "structure_from_the_learned_potential": {"cubic_cell_side_angstrom": 10.607, "positions_angstrom": {"Mg": [[7.138, 10.452, 4.912], [5.802, 6.589, 3.285], [8.16, 1.689, 7.803], [6.023, 1.413, 2.05], [2.9, 6.026, 4.207], [0.865, 4.933, 6.831], [4.291, 0.1, 10.221], [7.6, 4.203, 1.833], [9.112, 10.042, 0.533], [10.293, 0.644, 3.035], [3.871, 4.383, 6.364], [4.961, 5.998, 9.169], [1.359, 1.724, 5.263], [3.986, 1.826, 7.817], [4.54, 1.765, 4.919], [8.548, 7.383, 5.547], [0.718, 4.27, 1.856], [5.499, 6.813, 6.336]], "N": [[7.042, 2.608, 0.628], [9.091, 1.153, 9.67], [6.719, 6.909, 9.617], [5.003, 4.325, 10.34], [0.435, 5.704, 0.26], [3.025, 9.799, 3.725], [3.079, 1.006, 6.115], [0.476, 10.349, 4.866], [7.942, 3.529, 6.152], [4.397, 10.285, 8.185], [0.065, 4.026, 8.564], [2.629, 10.535, 0.852], [6.236, 2.605, 3.964], [1.347, 7.138, 8.482], [1.595, 1.842, 3.066], [0.369, 9.661, 9.494], [2.467, 8.83, 6.361], [3.652, 3.835, 4.206], [5.939, 9.744, 3.344], [9.935, 5.89, 5.372], [4.098, 1.603, 2.598], [9.591, 3.539, 0.709], [7.891, 8.582, 1.364], [5.112, 9.501, 5.864]], "O": [[4.36, 7.493, 4.211], [5.583, 5.316, 4.978], [1.183, 5.338, 3.418], [7.92, 6.139, 1.451], [3.054, 5.847, 10.234], [9.981, 7.189, 2.854], [1.175, 1.485, 8.639], [2.826, 4.061, 1.69], [2.494, 5.985, 6.215], [0.145, 9.811, 1.594], [2.488, 3.508, 7.486], [8.845, 1.051, 1.72], [10.421, 8.613, 6.9], [5.813, 4.81, 2.519], [5.208, 2.869, 6.577], [5.583, 5.115, 7.48], [6.952, 3.185, 8.59], [8.588, 9.319, 5.421], [5.642, 7.64, 1.488], [5.889, 10.351, 0.74], [4.914, 1.836, 9.57], [6.987, 9.222, 8.269], [8.746, 3.819, 3.806], [7.568, 7.218, 3.82], [1.811, 8.002, 0.42], [2.337, 3.272, 10.048], [0.124, 3.372, 5.666], [9.16, 7.727, 8.908], [1.327, 7.671, 4.36], [9.802, 0.459, 7.271], [6.809, 0.671, 6.8], [8.531, 1.236, 4.506], [7.353, 7.059, 6.962], [4.108, 7.197, 7.801]], "Si": [[6.26, 9.224, 1.796], [1.623, 6.651, 10.17], [1.767, 9.223, 4.795], [5.896, 10.059, 7.385], [3.411, 4.292, 0.143], [0.037, 8.283, 8.469], [9.939, 9.933, 6.034], [6.456, 3.795, 7.12], [3.008, 2.879, 2.898], [7.774, 2.643, 4.588], [4.596, 9.143, 4.227], [5.951, 2.992, 9.992], [0.248, 6.482, 4.038], [1.478, 3.088, 8.684], [2.791, 0.5, 2.46], [7.572, 7.7, 8.422], [10.251, 4.486, 10.102], [3.569, 10.123, 6.689], [8.674, 2.083, 0.459], [5.353, 4.098, 3.897], [6.988, 7.207, 0.562], [1.316, 9.554, 0.503], [8.455, 7.36, 2.498], [10.447, 0.577, 8.843], [9.413, 4.252, 5.312], [2.616, 7.339, 7.222]]}}, "structure_relaxed_by_dft": {"cubic_cell_side_angstrom": 10.579, "positions_angstrom": {"Mg": [[7.117, 10.439, 4.906], [5.794, 6.566, 3.283], [8.156, 1.707, 7.785], [6.023, 1.395, 2.053], [2.89, 6.032, 4.191], [0.874, 4.92, 6.821], [4.281, 0.108, 10.194], [7.6, 4.177, 1.842], [9.09, 10.015, 0.517], [10.243, 0.649, 3.031], [3.857, 4.362, 6.335], [4.919, 5.988, 9.141], [1.342, 1.713, 5.241], [3.96, 1.836, 7.795], [4.517, 1.756, 4.903], [8.514, 7.368, 5.523], [0.704, 4.231, 1.869], [5.473, 6.785, 6.324]], "N": [[7.014, 2.597, 0.631], [9.069, 1.15, 9.643], [6.691, 6.87, 9.58], [4.988, 4.325, 10.316], [0.43, 5.686, 0.278], [3.024, 9.775, 3.706], [3.061, 1.012, 6.099], [0.471, 10.313, 4.84], [7.927, 3.527, 6.135], [4.388, 10.266, 8.164], [0.047, 4.018, 8.543], [2.619, 10.524, 0.842], [6.231, 2.586, 3.944], [1.342, 7.115, 8.463], [1.586, 1.839, 3.051], [0.367, 9.631, 9.467], [2.458, 8.811, 6.345], [3.649, 3.826, 4.204], [5.937, 9.722, 3.324], [9.915, 5.88, 5.367], [4.092, 1.607, 2.59], [9.564, 3.512, 0.719], [7.872, 8.548, 1.344], [5.106, 9.503, 5.841]], "O": [[4.365, 7.478, 4.218], [5.59, 5.299, 4.963], [1.179, 5.299, 3.422], [7.912, 6.102, 1.439], [3.043, 5.843, 10.21], [9.969, 7.167, 2.843], [1.173, 1.482, 8.628], [2.816, 4.065, 1.698], [2.495, 5.972, 6.201], [0.136, 9.802, 1.593], [2.483, 3.508, 7.473], [8.782, 1.022, 1.72], [10.382, 8.586, 6.875], [5.812, 4.792, 2.506], [5.196, 2.854, 6.551], [5.546, 5.098, 7.461], [6.936, 3.181, 8.575], [8.554, 9.295, 5.39], [5.622, 7.615, 1.479], [5.875, 10.323, 0.72], [4.885, 1.84, 9.541], [6.984, 9.201, 8.252], [8.732, 3.812, 3.789], [7.556, 7.19, 3.8], [1.805, 7.987, 0.431], [2.307, 3.275, 10.038], [0.134, 3.361, 5.654], [9.134, 7.689, 8.895], [1.35, 7.638, 4.336], [9.774, 0.46, 7.244], [6.817, 0.68, 6.794], [8.536, 1.232, 4.497], [7.325, 7.038, 6.935], [4.104, 7.2, 7.783]], "Si": [[6.249, 9.199, 1.778], [1.609, 6.636, 10.154], [1.767, 9.199, 4.776], [5.888, 10.048, 7.374], [3.399, 4.287, 0.151], [0.032, 8.254, 8.444], [9.906, 9.908, 6.006], [6.436, 3.785, 7.102], [3.0, 2.877, 2.898], [7.762, 2.631, 4.578], [4.592, 9.132, 4.209], [5.928, 2.989, 9.974], [0.255, 6.459, 4.032], [1.461, 3.087, 8.665], [2.784, 0.504, 2.45], [7.548, 7.673, 8.399], [10.227, 4.466, 10.092], [3.558, 10.103, 6.672], [8.638, 2.067, 0.461], [5.348, 4.081, 3.884], [6.969, 7.167, 0.551], [1.309, 9.538, 0.503], [8.444, 7.336, 2.477], [10.419, 0.57, 8.817], [9.396, 4.247, 5.302], [2.607, 7.328, 7.21]]}}, "run_times": ["melt and quench on the learned potential PET-MAD-S 1.6 (with VASP's single points, to correct its pressure), 6 runs (101 to 104 atoms): 4,515 to 10,788 s each on 4 vCPUs (AMD EPYC, Intel Xeon).", "r²SCAN+rVV10 relaxation in VASP, 6 runs (101 to 104 atoms): 200 to 408 s each on 16 vCPUs (AMD EPYC).", "r²SCAN response to a field in VASP, 4 runs (102 to 104 atoms): 570 to 1,303 s each on 16 vCPUs (AMD EPYC).", "r²SCAN+rVV10 force constants in VASP, 4 runs (102 to 104 atoms): 397 to 778 s each on 16 vCPUs (AMD EPYC, Intel Xeon).", "r²SCAN+rVV10 elastic constants in VASP, 6 runs (101 to 104 atoms): 472 to 1,268 s each on 16 vCPUs (AMD EPYC, Intel Xeon).", "HSE06 levels in VASP, 4 runs (102 to 104 atoms): 96 to 156 s each on 16 vCPUs (AMD EPYC).", "r²SCAN optical spectrum in VASP, 4 runs (102 to 104 atoms): 348 to 773 s each on 16 vCPUs (AMD EPYC)."]}